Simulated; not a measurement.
{"formula": "SrCaAg2Sb2", "space_group": "P-3m1", "property": "spin–orbit splittings at the band edges", "method": {"name": "r²SCAN with spin–orbit coupling", "program": "dft", "known_error": "In our tests on 11 semiconductors with no atom heavier than tellurium, r²SCAN's split-off energies were typically 5% under the measured ones (in Carrier and Wei, arXiv:cond-mat/0403409), while its gaps are usually too narrow, and its spin splittings have had only one test against measurement (Sakano et al., arXiv:1205.3005)."}, "notes": ["The bands, and so the gap, were made self-consistent with spin–orbit coupling, with no atom moved."], "caution": "The crystal's structure or ground state is in some doubt; see the notes after the results.", "structure": {"cell": {"a": 4.729, "c": 8.226}, "sites": [["Sr", "1a", 0, 0, 0], ["Ca", "1b", 0, 0, 0.5], ["Ag", "2d", "1/3", "2/3", 0.2777], ["Sb", "2d", "1/3", "2/3", 0.7419]], "relaxed_in": "r²SCAN+rVV10", "starting_structure": "a calculated one from the Alexandria database"}, "values": {"r²SCAN_gap_without_the_coupling_eV": 0.07, "r²SCAN_gap_with_the_coupling_eV": 0.0}, "ground_state": {"method": "r²SCAN+rVV10", "program": "dft", "energy_above_hull_meV_per_atom": 10, "magnetic_order": "none"}, "notes_on_the_results": {"notes": ["With the coupling any gap is under 0.05 eV in this functional, so there are no band edges to tell of.", "HSE06 with the coupling keeps a gap, of 0.08 eV.", "The remaining notes are on the crystal's structure and ground state.", "In r²SCAN+rVV10, a gap as narrow as this crystal's is often half the real one, or less."]}, "run_times": {"this_property": ["r²SCAN single point, 3 runs (6 atoms): from 7 s (75 k-points) to 12 s (648 k-points) on 4 vCPUs (AMD EPYC), summing to 28 s.", "r²SCAN single point with band energies, 2 runs (6 atoms, 375 k-points): 10 s (bands at 9 k-points) and 21 s (bands at 161 k-points) on 4 vCPUs (AMD EPYC).", "r²SCAN+SOC single point with band energies (6 atoms, 196 k-points, with a search for the band edges over many further k-points): 10 s on 16 vCPUs (AMD EPYC).", "Together these used 6.6 vCPU-minutes."]}}